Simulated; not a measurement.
{"formula": "TiPd", "space_group": "Pmma", "property": "magnetic moments under pressure", "method": {"name": "r²SCAN, from cells of slightly less and more volume with the shape and atoms relaxed, at 0 K", "program": "dft", "known_error": "In our tests of r²SCAN on three strongly magnetic metals, the net moment's fall with pressure was within 12% of the measured one in two of them, but three times too small in YFe₂, and in 29 crystals whose d ln m/d ln V was 1 or more, another meta-GGA found no magnetic order in half, and typically differed by a factor of two in the rest."}, "notes": ["The remaining notes are on the crystal's structure and ground state.", "A real form can lie above another if it is made at high pressure or temperature. DFT can also misrank two forms, as r²SCAN puts rutile above anatase, and hcp Co above bcc.", "r²SCAN can give a metal moments that are too large, or that the real one lacks, and can choose the wrong order."], "caution": "Some of these results are doubtful; see the notes after them.", "structure": {"cell": {"a": 4.508, "b": 2.837, "c": 4.856}, "sites": [["Ti", "2e", 0.25, 0, 0.1934], ["Pd", "2f", 0.25, 0.5, 0.6822]], "relaxed_in": "r²SCAN", "starting_structure": "a calculated one from the Materials Project"}, "values": {"log_moment_slope_with_log_volume": 0.88, "hydrostatic_bulk_modulus_GPa": 162}, "ground_state": {"method": "r²SCAN", "program": "dft", "energy_above_hull_meV_per_atom": 6, "magnetic_order": "antiferromagnetic", "kind_of_order_is_decided_in_this_method": false}, "notes_on_the_results": {"notes": ["With 2% less and more volume (steps of 0.02 in ln V), and the shape and atoms relaxed, in the same magnetic order, the pressure changes by +3.39 and −3.08 GPa, which is a bulk modulus of 162 GPa. Each 1% of volume changes a by 0.30%, b by 0.37% and c by 0.33%.", "The integral of the spin density's size, which is 0.47 μB per atom, changes by −1.71% when squeezed and by +1.83% when stretched, so d ln m/d ln V is 0.88.", "Its elastic constants didn't settle whether the structure is mechanically stable, and these results are for it with its symmetry kept.", "The remaining notes are on the crystal's structure and ground state.", "The crystal lies 6 meV per atom above another structure of this formula, one built by analogy in space group P31m.", "The magnetic order is undecided, since the lowest states are too close to rank with confidence."]}, "run_times": {"this_property": ["r²SCAN relaxation in a fixed cell, 6 runs (8 atoms, 720 k-points, spin-polarised): from 32 s (1 step) to 56 s (3 steps) on 16 vCPUs (AMD EPYC), summing to 4.6 min."]}}